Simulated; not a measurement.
{"formula": "SrCdB2O5", "space_group": "C2/c", "property": "band gap under pressure", "method": {"name": "r²SCAN, from cells of slightly less and more volume with the shape and atoms relaxed, at 0 K", "program": "dft", "known_error": "In our tests of r²SCAN on nine mostly stiff crystals without moments, the gap's dE/d ln V was on average 1.0 eV from the measured one and its dE/dP 7 meV per GPa, though a soft crystal's error per GPa can be many times that."}, "notes": ["The remaining notes are on the crystal's structure and ground state.", "The gap in r²SCAN is typically 20 to 30% too narrow, by our tests."], "structure": {"cell": {"a": 7.64, "b": 10.175, "c": 11.148, "beta": 99.21}, "sites": [["Sr", "4e", 0, 0.1311, 0.25], ["Sr", "4e", 0, 0.684, 0.25], ["Cd", "8f", 0.1635, 0.4017, 0.4429], ["B", "8f", 0.0928, 0.1361, 0.004], ["B", "8f", 0.228, 0.4035, 0.1688], ["O", "8f", 0.0612, 0.195, 0.4763], ["O", "8f", 0.1122, 0.1155, 0.8809], ["O", "8f", 0.1207, 0.4941, 0.6269], ["O", "8f", 0.2078, 0.3216, 0.2606], ["O", "8f", 0.2185, 0.0961, 0.0963]], "relaxed_in": "r²SCAN", "starting_structure": "a measured one from the Crystallography Open Database"}, "values": {"gap_slope_with_pressure_meV_per_GPa": 40.6, "gap_slope_with_log_volume_eV": -3.76, "least_direct_gap_slope_with_log_volume_eV": -3.4, "hydrostatic_bulk_modulus_GPa": 92.7}, "ground_state": {"method": "r²SCAN", "program": "dft", "energy_above_hull_meV_per_atom": 0, "band_gap_eV": 3.99, "magnetic_order": "none"}, "notes_on_the_results": {"notes": ["With 2% less and more volume (steps of 0.02 in ln V), and the shape and atoms relaxed, the pressure changes by +1.97 and −1.73 GPa, which is a bulk modulus of 92.7 GPa. Each 1% of volume changes a by 0.27%, b by 0.34% and c by 0.36%, and the angles too.", "The r²SCAN gap changes by +75 meV when squeezed and by −75 meV when stretched, so dE/d ln V is −3.76 eV and dE/dP is 40.6 meV per GPa.", "The least direct gap changes by +69 meV when squeezed and by −67 meV when stretched, so its dE/d ln V is −3.40 eV and its dE/dP is 36.7 meV per GPa."]}, "run_times": {"this_property": ["r²SCAN relaxation in a fixed cell, 7 runs (36 atoms, 96 k-points): from 25 s (3 steps) to 50 s (6 steps) on 16 vCPUs (AMD EPYC), summing to 4.2 min.", "r²SCAN single point with band energies, 3 runs (36 atoms, 24 k-points): from 14 s (bands at 36 k-points) to 18 s (bands at 52 k-points) on 16 vCPUs (AMD EPYC), summing to 46 s.", "Together these used 80 vCPU-minutes."]}}